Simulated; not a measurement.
{"formula": "C5H2AgN5", "space_group": "Pna2_1", "property": "effective masses", "method": {"name": "r²SCAN+rVV10 without spin–orbit coupling or phonons, as the bare bands' conductivity masses, averaged over each edge's carriers at 300 K", "program": "The DFT code and BoltzTraP2 26.3.1"}, "notes": ["A carrier's mass is the harmonic mean over directions.", "The distance to the next band is the least at one k-point, among the states within 0.1 eV of the edge.", "Spin–orbit coupling splits a degenerate valence top, and can make the holes' density-of-states mass lighter.", "Values are capped at 50 mₑ. A heavier mass is only rough, and the interpolation's noise can make it far too light.", "Coordinates of k are in the reciprocal axes of the conventional cell.", "The remaining notes are on the crystal's structure and ground state.", "The gap in r²SCAN+rVV10 is typically 20 to 30% too narrow, by our tests."], "caution": "Some of these results are doubtful; see the notes after them.", "values": {"electron_mass_mₑ": 5.4, "electron_masses_by_direction_mₑ": {"along c": 2.1, "along a": 18, "along b": 36}, "electron_density_of_states_mass_mₑ": 10, "effective_density_of_conduction_states_at_300_K_per_cm3": 8.3e+20, "conduction_bottom_at": "zone-boundary point k = (0, 0.5, 0.5)", "distance_to_the_next_conduction_band_eV": 0.0, "hole_mass_mₑ": 6.1, "hole_masses_by_direction_mₑ": {"along c": 4.0, "along a": 4.3, "along b": "over 50"}, "hole_density_of_states_mass_mₑ": 8.0, "effective_density_of_valence_states_at_300_K_per_cm3": 5.6e+20, "valence_top_at": "zone-boundary point k = (0, 0.5, 0.5)", "distance_to_the_next_valence_band_eV": 0.0}, "structure": {"cell": {"a": 7.318, "b": 14.762, "c": 5.26}, "sites": [["Ag", "4a", 0.0394, 0.1926, 0], ["C", "4a", 0.1215, 0.4043, 0.1361], ["C", "4a", 0.1453, 0.966, 0.097], ["C", "4a", 0.1934, 0.8772, 0.0333], ["C", "4a", 0.2049, 0.351, 0.3228], ["C", "4a", 0.2171, 0.7319, 0.0305], ["N", "4a", 0.0502, 0.4462, 0.9784], ["N", "4a", 0.109, 0.041, 0.1383], ["N", "4a", 0.1446, 0.801, 0.1664], ["N", "4a", 0.1906, 0.2584, 0.3209], ["N", "4a", 0.21, 0.644, 0.1045], ["H", "4a", 0.1061, 0.624, 0.2192], ["H", "4a", 0.2555, 0.0982, 0.4691]], "relaxed_in": "r²SCAN+rVV10", "starting_structure": "a measured one from the Crystallography Open Database"}, "ground_state": {"method": "r²SCAN+rVV10", "program": "dft", "energy_above_hull_meV_per_atom": 279, "magnetic_order": "none"}, "notes_on_the_results": {"notes": ["Two bands meet at the conduction bottom, to within 5 meV.", "Holes, whose edge lies at the zone-boundary point k = (0, 0.5, 0.5): 3.96 mₑ along c, 4.27 along a and 200 along b, with a harmonic mean of 6.10. Their density-of-states mass, with all bands and valleys, is 7.97 mₑ. Two bands meet at the edge, to within 5 meV."], "on_the_method": {"known_error": "We have no test on bands as narrow as its electrons' and holes', whose masses depend strongly on the functional, and whose real carriers often hop as small polarons."}}, "run_times": {"this_property": ["r²SCAN+rVV10 single point with band energies, 7 runs (52 atoms, 24 k-points): from 12 s (bands at 2 k-points) to 2.1 min (bands at 320 k-points) on 16 vCPUs (AMD EPYC), summing to 7.8 min.", "BoltzTraP2, band interpolation and Boltzmann transport (52 atoms, 8 bands, 329 irreducible k-points): 8 s on 4 vCPUs (AMD EPYC).", "Together these used 2.1 vCPU-hours."]}}